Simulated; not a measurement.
{"formula": "Mg3Pt3Al", "space_group": "Cmmm", "property": "electric field gradients and quadrupole couplings", "method": {"name": "r²SCAN", "program": "dft", "known_error": "These runs use's own PAW data, which differ from the ground state's."}, "notes": ["The gradients are for atoms at rest. Vzz is the tensor's principal value of largest size. A coupling is the size of eQVzz/h, for the isotope's tabulated quadrupole moment Q (Stone, IAEA, INDC(NDS)-0833, 2021). A site's number counts its element's sites in the structure's order.", "Spin–orbit coupling is left out, which can move the gradients at and beside Pt. In our tests it moved some heavy elements' by next to nothing, and Bi's in Bi₂Se₃ by over half."], "caution": "Some of these results are doubtful; see the notes after them.", "values": {"sites": {"Mg1": {"Vzz_1e21_V_per_m2": -1.55, "asymmetry": 0.87, "isotope": "25Mg", "quadrupole_coupling_size_MHz": 7.47, "highest_NQR_line_MHz": 2.02}, "Mg2": {"Vzz_1e21_V_per_m2": 1.99, "asymmetry": 1.0, "isotope": "25Mg", "quadrupole_coupling_size_MHz": 9.56, "highest_NQR_line_MHz": 2.53}, "Mg3": {"Vzz_1e21_V_per_m2": 2.13, "asymmetry": 0.98, "isotope": "25Mg", "quadrupole_coupling_size_MHz": 10.2, "highest_NQR_line_MHz": 2.72}, "Pt1": {"Vzz_1e21_V_per_m2": -9.31, "asymmetry": 0.38, "Vzz_axis": "along c"}, "Pt2": {"Vzz_1e21_V_per_m2": -15.6, "asymmetry": 0.62, "Vzz_axis": "along c (towards a neighbouring Pt)"}, "Al": {"Vzz_1e21_V_per_m2": 1.47, "asymmetry": 0.65, "isotope": "27Al", "quadrupole_coupling_size_MHz": 5.22, "highest_NQR_line_MHz": 1.46}}}, "structure": {"cell": {"a": 8.837, "b": 9.247, "c": 5.83}, "sites": [["Mg", "4g", 0.2519, 0, 0], ["Mg", "4h", 0.2732, 0, 0.5], ["Mg", "4i", 0, 0.253, 0], ["Pt", "4k", 0, 0, 0.2547], ["Pt", "8m", 0.25, 0.25, 0.257], ["Al", "4j", 0, 0.2286, 0.5]], "relaxed_in": "r²SCAN", "starting_structure": "a calculated one from the Alexandria database"}, "ground_state": {"method": "r²SCAN", "program": "dft", "energy_above_hull_meV_per_atom": 81, "magnetic_order": "none"}, "notes_on_the_results": {"notes": ["By Löwdin's projections in the DFT code, Pt1's d orbitals hold 9.33 electrons, and dxy + dx²−y² − (dxz + dyz)/2 − dz² is +0.10, with z along the axis of Vzz; Pt2's d orbitals hold 9.32 electrons, and dxy + dx²−y² − (dxz + dyz)/2 − dz² is +0.08, with z along the axis of Vzz. These counts move charge from anions to cations, so they compare only between sites with like neighbours, and to about 0.03 electron. A positive imbalance makes Vzz more positive, but uneven p orbitals, which aren't counted, often outweigh it.", "The gradient at Pt1 and Pt2 is what is left of large parts that cancel.", "At Mg1, Mg2, Mg3 and Al, a coarser mesh of k-points may change the gradient by up to a quarter, or by 0.04 × 10²¹ V/m² where it is small.", "We haven't compared a gradient at Pt1 and Pt2 with measurement, so the known error doesn't cover it.", "Where the asymmetry is near 1, Vzz's sign and axis say little."]}, "run_times": {"this_property": ["r²SCAN single point with electric field gradients (14 atoms, 800 k-points): 2.0 min on 4 vCPUs (Intel Xeon).", "r²SCAN single point with electric field gradients on a coarser k-mesh as a check (14 atoms, 360 k-points): 31 s on 4 vCPUs (Intel Xeon).", "r²SCAN single point (14 atoms, 360 k-points): 12 s on 16 vCPUs (AMD EPYC).", "Together these used 13 vCPU-minutes."]}}